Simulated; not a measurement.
{"formula": "La6CoPd2Pt", "space_group": "P2_1/c", "property": "magnetic ground state among collinear orders", "method": {"name": "r²SCAN", "program": "dft", "known_error": "On metals of V to Ni other than oxides and halides in our tests, it told rightly whether a magnet has a net moment or is an antiferromagnet in 82 of 96, made strong magnets' net moments 14% too large on average, and gave moments to 13 of 22 that have no magnetic order. Its competing phases and elements may have used any of our builds. Put on one zero, their energies agreed within 0.13 meV per atom in nine of ten, but about one magnetic run in fifty ended in another state."}, "notes": ["The values leave out spin–orbit coupling.", "r²SCAN puts the magnetic metals Cr, Fe and Co too low in energy beside many of their compounds, so one that has been made can seem unstable, most of all where that element is among its competing phases."], "values": {"magnetic_order": "none", "kind_of_order_is_decided_in_this_method": true, "net_moment_μB_per_formula_unit": 0.0}, "structure": {"cell": {"a": 7.038, "b": 7.702, "c": 12.795, "beta": 122.11}, "sites": [["La", "4e", 0.095, 0.19, 0.4252], ["La", "4e", 0.2344, 0.6688, 0.4284], ["La", "4e", 0.3997, 0.0559, 0.2465], ["Co", "2a", 0, 0, 0], ["Pd", "4e", 0.1966, 0.1047, 0.7432], ["Pt", "2d", 0.5, 0, 0.5]], "relaxed_in": "r²SCAN", "starting_structure": "a calculated one from the Alexandria database"}, "ground_state": {"method": "r²SCAN", "program": "dft", "energy_above_hull_meV_per_atom": 69}, "notes_on_the_results": {"notes": ["No lower state came from starting with parallel or opposed spins."]}}